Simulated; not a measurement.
{"formula": "Ag4BiF7", "space_group": "C2/m", "property": "lattice thermal conductivity", "of": {"temperature_K": 300}, "method": {"name": "harmonic phonons by finite displacements in r²SCAN+rVV10", "program": "Our DFT code for the forces and phonopy 4.13 for the interpolation, with our own scripts for the force constants and sums", "known_error": "In our tests of r²SCAN, 11 of 136 crystals with a measured structure had an imaginary mode, and in 7 crystals whose lowest mode was at 20i to 73i cm⁻¹, VASP's lay within 9 cm⁻¹ of it."}, "notes": ["The vibrations are calculated without spin–orbit coupling, which can shift them with such heavy atoms.", "The remaining notes are on the crystal's structure and ground state.", "r²SCAN+rVV10 puts Cu's and Ag's filled d levels too high, so such a compound's gap is typically 1 to 2 eV too narrow, and can close."], "caution": "Some of these results are doubtful; see the notes after them.", "values": {"conductivity_W_per_m_K": null}, "structure": {"cell": {"a": 15.669, "b": 4.375, "c": 5.393, "beta": 99.38}, "sites": [["Ag", "4i", 0.2777, 0, 0.7978], ["Ag", "4i", 0.4029, 0, 0.4409], ["Bi", "2a", 0, 0, 0], ["F", "2b", 0, 0.5, 0], ["F", "4i", 0.0744, 0, 0.3921], ["F", "4i", 0.1284, 0, 0.876], ["F", "4i", 0.2583, 0, 0.2937]], "relaxed_in": "r²SCAN+rVV10", "starting_structure": "a calculated one from the Alexandria database"}, "ground_state": {"method": "r²SCAN+rVV10", "program": "our DFT code", "energy_above_hull_meV_per_atom": 152, "magnetic_order": "none"}, "notes_on_the_results": {"notes": ["No conductivity was calculated, since the Boltzmann equation needs every phonon to be real.", "There are imaginary modes at 6 of the 6 wavevectors that were calculated. The lowest calculated mode is 149i cm⁻¹ at Γ. It has 95% of its kinetic energy on F, and moves the atoms mostly along c. F moves furthest. So the crystal would distort at 0 K, unless zero-point motion prevents it. Heat can make such a structure stable, which harmonic phonons can't show.", "The remaining notes are on the crystal's structure and ground state.", "The crystal's relaxation moved far from the starting structure.", "The crystal's strongest bonds, judged by their lengths, formed layers before its relaxation, and now form a three-dimensional network."]}, "run_times": {"this_property": ["Our DFT code, r²SCAN+rVV10 single point (12 atoms, 160 k-points): 29 s on 4 vCPUs (Intel Xeon).", "Our DFT code, r²SCAN+rVV10 single point, 106 runs: from 14 s (12 atoms, 160 k-points) to 81 s (24 atoms, 80 k-points) on 16 vCPUs, summing to 72 min.", "Our DFT code, r²SCAN DFPT permittivity and Born charges with their ground state (12 atoms, 100 k-points, further k-points of its own for the field's response): 28 s on 16 vCPUs (AMD EPYC).", "phonopy, phonon spectrum and thermal properties from given force constants (12 atoms): 5 s on 4 vCPUs (AMD EPYC).", "phonopy, phonon density of states from given force constants (12 atoms): 3 s on 4 vCPUs (AMD EPYC).", "Together these used 19 vCPU-hours."]}}